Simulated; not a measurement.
{"formula": "Y3GaC", "space_group": "Pm-3m", "property": "surface energy and work function", "of": {"face": "(1 1 0)", "termination": "half a plane of Y, with YGaC at 1.72 Å beneath it as cut"}, "method": {"name": "r²SCAN on a slab", "program": "dft", "known_error": "In our r²SCAN tests, work functions were 0.2 eV too low on average and up to 0.7 (37 faces of 16 crystals), and five elements' mean surface energies within 21% of measurement; compounds' are untested."}, "notes": ["The surface stress is rough: in our test on one face of a metal, it went from 0.8 to 1.9 N/m with the mesh and the thickness.", "The cut leaves half of one plane on each side, and a face that ends in a whole plane can have very different values.", "The cut breaks 24.0 Y–Y (3.43 Å), 18.0 Y–Ga (3.43 Å) and 6.0 Y–C (2.43 Å) bonds per nm², for the two new faces together.", "The slab is bare and stoichiometric. A learned potential (PET-OMat) chose its cut and starting positions, from which r²SCAN relaxed it, with its middle held. A reconstruction may have been missed, and no other thickness was tried.", "The remaining notes are on the crystal's structure and ground state.", "A real form can lie above another if it is made at high pressure or temperature. DFT can also misrank two forms, as r²SCAN puts rutile above anatase, and hcp Co above bcc."], "caution": "The crystal's structure or ground state is in some doubt; see the notes after the results.", "structure": {"cell": {"a": 4.855}, "sites": [["Y", "3c", 0, 0.5, 0.5], ["Ga", "1a", 0, 0, 0], ["C", "1b", 0.5, 0.5, 0.5]], "relaxed_in": "r²SCAN", "starting_structure": "a calculated one from the Materials Project", "slab": {"atoms": 25, "thickness_A": 17.2, "surface_cell": {"a": 4.85, "b": 6.87, "gamma": 90.0}}}, "values": {"surface_energy_J_per_m2": 1.27, "work_function_eV": 2.3, "tensile_surface_stress_averaged_over_directions_N_per_m": 1.7, "outer_atoms_move_out_from_slab_middle_A": {"Y": -0.52}}, "ground_state": {"method": "r²SCAN", "program": "dft", "energy_above_hull_meV_per_atom": 8, "magnetic_order": "none"}, "notes_on_the_results": {"notes": ["The remaining notes are on the crystal's structure and ground state.", "The crystal lies 8 meV per atom above another structure of this formula, one built by analogy with a form of Y₃CdC, in space group Imma.", "The ground state's bands, in r²SCAN, touch or overlap only slightly, and that functional can close a real gap."]}, "run_times": {"this_property": ["The learned potential PET-OMat, first guess at the structure, which DFT may not use (5 atoms): 8 s on 4 vCPUs (AMD EPYC).", "The learned potential PET-OMat, screening and relaxations of candidate slabs, 3 runs (at most 112 atoms): from 42 s (1 face) to 3.1 min (7 faces) on 16 vCPUs (AMD EPYC), summing to 4.7 min.", "r²SCAN relaxation in a fixed cell, 4 runs (cell with vacuum): from 75 s (15 atoms, 64 k-points, 5 steps) to 38 min (60 atoms, 16 k-points, 7 steps) on 16 vCPUs, summing to 53 min.", "r²SCAN single point, 4 runs: from 37 s (5 atoms, 2,016 k-points) to 1.7 min (15 atoms, 144 k-points, cell with vacuum) on 4 vCPUs (Intel Xeon), summing to 4.3 min.", "r²SCAN single point, 4 runs: from 27 s (10 atoms, 900 k-points) to 5.3 min (60 atoms, 30 k-points, cell with vacuum) on 16 vCPUs, summing to 9.3 min.", "Together these used 18 vCPU-hours.", "These runs were for 4 cuts of its faces together."]}}